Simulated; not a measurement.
{"formula": "CuTaVS4", "space_group": "Imma", "property": "Bader charges", "method": {"name": "r²SCAN, with Bader's analysis of the density", "program": "our DFT code", "known_error": "In our tests on over 100 crystals, our DFT code's and VASP's mean charges of an element differed by 0.01 e in the median, and by about 0.3 e at most, in perchlorates, where our DFT code's match a calculation with all the electrons."}, "notes": ["A Bader charge is not an oxidation state: in a salt it's usually smaller, and in an alloy it also counts how the atoms share the space.", "Our own script averages the atoms' charges, and gives any maximum of the density on a bond between two like atoms of a non-metal or metalloid to those atoms.", "Electrons between the atoms, as in an electride, count as an atom's unless the density has a maximum there.", "The values leave out spin–orbit coupling.", "The remaining notes are on the crystal's structure and ground state.", "Without a U, r²SCAN can turn an insulating sulfide or selenide with moments into a metal, as r²SCAN did GaV₄S₈ in our tests, though most such metals had no gap in HSE06 either.", "r²SCAN can give a metal moments that are too large, or that the real one lacks, and can choose the wrong order."], "structure": {"cell": {"a": 7.016, "b": 7.148, "c": 9.987}, "sites": [["Cu", "4e", 0, 0.25, 0.622], ["Ta", "4c", 0.25, 0.25, 0.25], ["V", "4a", 0, 0, 0], ["S", "8h", 0, 0.0057, 0.2469], ["S", "8i", 0.2396, 0.25, 0.0056]], "relaxed_in": "r²SCAN", "starting_structure": "a calculated one from the Alexandria database"}, "values": {"mean_charges_e": {"Cu": 0.61, "Ta": 2.1, "V": 1.44, "S": -1.04}, "mean_basin_volumes_Å3": {"Cu": 13.3, "Ta": 12.3, "V": 10.1, "S": 22.4}}, "ground_state": {"method": "r²SCAN", "program": "our DFT code", "energy_above_hull_meV_per_atom": 24, "magnetic_order": "antiferromagnetic"}, "run_times": {"this_property": ["Our DFT code, r²SCAN single point with Bader charges (28 atoms, 192 k-points, spin-polarised): 2.1 min on 16 vCPUs (AMD EPYC)."]}}